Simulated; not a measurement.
{"formula": "PrBi2O4I", "space_group": "P4/mmm", "property": "relaxed structure and formation energy", "method": {"name": "r²SCAN", "program": "Our DFT code, and our DFT code for spin–orbit coupling", "known_error": "On compounds of trivalent lanthanides with 4f in the core in our tests, it missed measured volumes by 1.5% and five formation enthalpies by 0.1 eV per atom on average. Its competing phases and elements may have used one too. Put on one zero, their energies agreed within 0.13 meV per atom in nine of ten, but about one magnetic run in fifty ended in another state."}, "notes": ["A learned potential took the relaxation's first steps, and DFT finished it. No distortion of lower symmetry was looked for, except any that an order of spins or orbitals brings, so the crystal may be unstable against one.", "The values with spin–orbit coupling rest on a further run, with no atom moved. All the others leave it out. In our tests on four compounds of Pb, formation energies lay 0.12 eV per atom below measured enthalpies on average without the coupling, and 0.03 below with it.", "The hull is built from a list of measured and predicted phases of these elements, in the same method. Most of those were relaxed by a learned potential and then loosely by DFT, which in a few left the potential's cell as it was.", "Our list of phases has no other structure of this formula, so none was compared.", "Pr is calculated as trivalent, with its 4f electrons held in the core, so their moment and levels are left out. Its PAW file is pslibrary's, regenerated with an added f projector that was set by agreement with VASP.", "The gap in r²SCAN is typically 20 to 30% too narrow, by our tests.", "With spin–orbit coupling a gap in r²SCAN is usually too narrow, so it needn't be nearer the real one than the gap without."], "values": {"formation_energy_eV_per_atom": -2.017, "energy_above_hull_meV_per_atom": 0, "band_gap_eV": 1.61, "gap_is_direct": false, "least_direct_gap_eV": 2.02, "density_g_per_cm3": 8.0, "volume_Å3_per_atom": 19.46, "magnetic_order_without_4f_moments": "none", "formation_energy_with_spin_orbit_eV_per_atom": -1.904, "band_gap_with_spin_orbit_eV": 1.21, "least_direct_gap_with_spin_orbit_eV": 1.4, "dimensions_of_bonding": 3, "is_polar": false, "nearest_neighbours_Å": {"Bi–O": 2.26, "Pr–O": 2.49, "Bi–I": 3.67}, "neighbours": {"Pr": "8 O at 2.49 Å [PrO₈ cube]", "Bi": "4 O at 2.26 Å and 4 I at 3.67 Å", "O": "2 Bi at 2.26 Å (124° apart) and 2 Pr at 2.49 Å", "I": "8 Bi at 3.67 Å"}, "shortest_distances_of_other_pairs_Å": {"Pr–Bi": 3.8, "Pr–Pr": 3.99, "Bi–Bi": 3.99}, "lowest_mixture_of_other_formulas": [{"formula": "Pr3Bi5O12", "space_group": "I-43m", "share_of_atoms": 0.455, "formation_energy_eV_per_atom": -2.205, "structure_is_by_analogy": true}, {"formula": "Bi4O5I2", "space_group": "P2_1", "share_of_atoms": 0.375, "formation_energy_eV_per_atom": -1.2, "structure_is_from": "the Materials Project"}, {"formula": "PrOI", "space_group": "P4/nmm", "share_of_atoms": 0.171, "formation_energy_eV_per_atom": -2.93, "structure_is_from": "the Materials Project"}], "energy_above_that_mixture_meV_per_atom": -65}, "measured": ["Measured at an unlisted temperature: a = 3.969 Å and c = 9.619 Å (Schmidt et al., Zeitschrift für anorganische und allgemeine Chemie 626, 125, 2000; COD 1526535). The relaxed volume is 2.8% larger. In the measured cell, the relaxed fractional coordinates put every atom within 0.04 Å of its measured place.", "Measured: volume 18.94 Å³/atom (diffraction)."], "structure": {"cell": {"a": 3.993, "c": 9.766}, "sites": [["Pr", "1a", 0, 0, 0], ["Bi", "2h", 0.5, 0.5, 0.2598], ["O", "4i", 0, 0.5, 0.1519], ["I", "1b", 0, 0, 0.5]], "relaxed_in": "r²SCAN", "before_relaxation": {"source": "a measured one from the Crystallography Open Database", "space_group": "P4/mmm", "cell": {"a": 3.969, "c": 9.619}, "sites": [["Pr", "1a", 0, 0, 0], ["Bi", "2h", 0.5, 0.5, 0.2635], ["O", "4i", 0, 0.5, 0.15], ["I", "1b", 0, 0, 0.5]]}}, "notes_on_the_results": {"notes": ["Through its 8 O, Pr shares edges with 4 Pr and 8 Bi. Through its 4 O and 4 I, Bi shares faces with 5 Bi, edges with 4 Pr and 4 Bi, and corners with 8 Bi.", "The formation energy is relative to double hcp Pr, rhombohedral Bi, O₂ molecules and solid I₂.", "The relaxed crystal is itself among the listed phases, one from the Materials Project, and the Materials Project or the COD lists a sample in its space group.", "Formation energies here have false steps from one lanthanide to the next. In our tests against measurement, and relative to La₂O₃, the sesquioxides in plain r²SCAN are bound too weakly by 0.4 eV for each Pr, 0.25 for Nd and 0.1 for Sm, and too strongly for Tb to Tm. The steps are smaller in alloys. The energy above the hull mostly cancels these steps. These calculations overstate the lanthanides' contraction. In our r²SCAN tests against measured cells, insulators' volumes were typically 2% too large with Pr or Nd and 1 to 2% too small with Dy to Tm, against 0.5% too large with Y, La or Lu. Pr's filled 4f level can really lie above the anions' bands, and narrow the gap greatly. Pr₂O₃'s measured optical gap is 3.9 eV (quoted by Boust et al., arXiv:2110.00400), while in our test HSE06 gave 5.3 with Pr's 4f shell frozen.", "No moments survive from a start with parallel spins.", "The band gap is indirect, from X to Γ. The least direct gap lies at Γ.", "The earlier builds can't add it with PAW files that hold 4f electrons in the core. The two runs' gaps are 1.22 eV with the coupling and 1.62 eV without it, and the gap that is given adds that change to the ground state's own."]}, "run_times": {"relaxation_and_ground_state": ["Our DFT code, r²SCAN single point (8 atoms, 64 k-points, spin-polarised): 11 s on 4 vCPUs (AMD EPYC).", "Our DFT code, r²SCAN relaxation, 2 runs (8 atoms): 11 s (64 k-points, 6 steps) and 18 s (256 k-points, 4 steps) on 4 vCPUs (AMD EPYC).", "Our DFT code, r²SCAN single point with band energies, 2 runs (8 atoms, 64 k-points): 7 s (bands at 7 k-points) and 10 s (bands at 63 k-points) on 4 vCPUs (AMD EPYC).", "Our DFT code, r²SCAN single point with band energies (8 atoms, 36 k-points, bands at 11 k-points): 8 s on 4 vCPUs (Intel Xeon).", "Our DFT code, r²SCAN+SOC single point with band energies (8 atoms, 36 k-points, bands at 11 k-points, with a search for the band edges over many further k-points): 2.3 min on 4 vCPUs (Intel Xeon).", "Together these used 13 vCPU-minutes."]}}